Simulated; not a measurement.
{"material": "Au₃Cu on GaAs(110)", "family": "metallic compounds on III–V and II–VI semiconductors", "design": {"semiconductor": "GaAs", "face": "(110)", "contact": "Au3Cu"}, "name": "Au₃Cu on GaAs(110)", "semiconductor": "GaAs", "semiconductor_face": "(110)", "contact": "Au3Cu", "contact_structure": "relaxed from COD 1510492", "contact_space_group": "Pm-3m", "spin": "none, so any magnetic order is left out", "terminating_element": null, "segregated_element": null, "method": "Periodic cells of alternating semiconductor and contact, each with two interfaces and its own orientation of the contact, which takes the strain. The learned potential PET-MAD chose each cell's endings and arrangement. Our DFT code then relaxed all but the semiconductor's middle in r²SCAN (PAW, 480 eV). A barrier joins r²SCAN's Fermi level to the bulk's HSE06 band edges through the electrostatic potential in that middle, with spin–orbit coupling in the valence edge. It and the interface energy are means of the cell's two interfaces. The interface energy is against the bulk semiconductor and the strained contact, whose strain energy is the learned potential's, at the chemical potentials given, which are in the middle of any range that is left free, and against the pure element for any added atoms. That with no reservoir has each cell at the potentials that favour it least, of those that the two crystals allow. A relaxation has settled once its forces are under 0.12 eV/Å and the next step promises under 0.03 eV, or once they are under 0.35 eV/Å and two steps have gained under 0.03 eV.", "check_against_measurements": {"summary": "This method failed its comparison with measurements on such contacts. Against 47 published barriers of cleanly laid contacts on III–V crystals, nearly all pure metals and two on an antimony-covered face, it was 0.30 eV off (root mean square), and 0.19 eV too low on average. The difference between two contacts on one crystal was 0.22 eV off, which is worse than the 0.17 eV of predicting none, though the difference between two semiconductors under one metal did beat that. These compounds, the ordered alloys and interface energies are unchecked. So these values are this method's, and aren't known to be a real contact's.", "properties": {}}, "notes": ["arsenic's chemical potential is against its layers as r²SCAN relaxed them, which lie much further apart than in grey arsenic", "every interface is clean and at 0 K; the search lets the outer 3 to 4 Å of each crystal mix, which for a reactive metal can take up most or all of the contact, as that may be only 11 Å thick", "the search is short and can miss the lowest arrangement, and the barriers have no image lowering or band bending", "the k-mesh is shifted to leave out the zone's centre, so states at a band's very edge aren't sampled; a negative barrier means that the Fermi level lies in the band, and its size is rough", "VASP supplied the band edges' small steps from the k-mesh to the true extrema, and the spin–orbit shift"], "electron_barrier_eV": 0.84, "hole_barrier_eV": 0.39, "hse06_band_gap_eV": 1.23, "interface_energy_J_per_m2": 0.7, "interface_energy_with_no_reservoir_J_per_m2": 0.89, "values_are": "means over the cells", "cells_without_a_result": 0, "barrier_standard_error_eV": 0.08, "barrier_standard_error_is": "from the 0.14 eV by which such a contact's cells usually scatter", "chemical_potentials_against_the_elements_eV": {"Ga": -0.45, "As": -0.45, "Au": -0.01, "Cu": -0.05}, "cells": [{"contact_face": "(110)", "contact_strains_percent": [-0.0, -0.0], "area_angstrom2": 45.5, "formula": "As26Au28Cu8Ga30", "electron_barrier_eV": 0.94, "hole_barrier_eV": 0.29, "interface_energy_J_per_m2": 0.54, "k_mesh": [4, 4, 1], "largest_force_eV_per_angstrom": 0.053, "relaxation_settled": true, "thickest_mixed_layer_angstrom": 0.0, "contact_atoms": 36, "contact_atoms_over_3.6_angstrom_from_the_semiconductors": 24, "structure_from_the_learned_potential": {"lattice_angstrom": [[4.01, 5.671, 0.0], [-4.01, 5.671, 0.0], [-0.012, -2.851, 41.166]], "species": ["Au", "Au", "Au", "Au", "Cu", "Cu", "Au", "Au", "Au", "Au", "Au", "Au", "Ga", "Ga", "Ga", "Ga", "As", "As", "As", "As", "Ga", "Ga", "Ga", "Ga", "As", "As", "Ga", "As", "Ga", "As", "Ga", "As", "Ga", "As", "Ga", "As", "Ga", "As", "Ga", "As", "Ga", "As", "Ga", "As", "Ga", "As", "Ga", "As", "Ga", "As", "Ga", "As", "Ga", "As", "As", "As", "Ga", "Ga", "Ga", "Ga", "As", "As", "As", "As", "Ga", "Ga", "Ga", "Ga", "Au", "Au", "Au", "Au", "Au", "Au", "Cu", "Cu", "Au", "Au", "Au", "Au", "Cu", "Cu", "Au", "Au", "Au", "Au", "Au", "Au", "Cu", "Cu", "Au", "Au"], "cartesian_positions_angstrom": [[-2.001, 4.073, -17.826], [2.008, 4.073, -17.826], [-2.0, 6.957, -17.606], [2.01, 6.957, -17.606], [0.003, 11.268, -16.411], [0.003, 5.598, -16.41], [0.004, 8.401, -16.191], [0.004, 2.73, -16.191], [-2.001, 4.431, -15.044], [2.008, 4.431, -15.044], [2.009, 7.272, -14.416], [-2.0, 7.272, -14.416], [0.003, 11.419, -13.856], [0.003, 5.748, -13.855], [2.009, 8.466, -12.179], [-2.001, 8.466, -12.179], [0.004, 9.909, -11.943], [0.004, 4.238, -11.943], [-2.002, 7.097, -10.08], [2.008, 7.097, -10.08], [0.003, 11.355, -9.977], [0.003, 5.684, -9.977], [2.007, 8.496, -8.045], [-2.003, 8.496, -8.045], [0.002, 9.916, -8.0], [0.002, 4.245, -8.0], [0.0, 0.0, -6.015], [-2.005, 7.088, -6.015], [0.0, 5.671, -6.015], [2.005, 7.088, -6.015], [2.005, 2.835, -4.01], [0.0, 9.924, -4.01], [-2.005, 2.835, -4.01], [0.0, 4.253, -4.01], [-4.01, 5.671, -2.005], [-2.005, 7.088, -2.005], [0.0, 5.671, -2.005], [2.005, 7.088, -2.005], [2.005, 2.835, 0.0], [0.0, 9.924, 0.0], [-2.005, 2.835, 0.0], [0.0, 4.253, 0.0], [0.0, 0.0, 2.005], [-2.005, 7.088, 2.005], [0.0, 5.671, 2.005], [2.005, 7.088, 2.005], [-2.005, 8.506, 4.01], [0.0, 9.924, 4.01], [-2.005, 2.835, 4.01], [0.0, 4.253, 4.01], [0.0, 0.0, 6.015], [-2.005, 7.088, 6.015], [0.0, 5.671, 6.015], [2.005, 7.088, 6.015], [-0.002, 9.914, 7.998], [-0.002, 4.243, 7.998], [2.002, 8.495, 8.045], [-2.007, 8.496, 8.045], [-0.004, 11.349, 9.977], [-0.004, 5.679, 9.977], [2.001, 7.092, 10.078], [-2.009, 7.092, 10.078], [-0.006, 4.233, 11.946], [-0.006, 9.904, 11.946], [-2.011, 8.461, 12.172], [1.998, 8.461, 12.172], [-0.009, 5.753, 13.85], [-0.009, 11.424, 13.851], [-2.013, 7.275, 14.413], [1.997, 7.275, 14.413], [1.998, 4.435, 15.04], [-2.012, 4.435, 15.04], [-0.007, 2.726, 16.182], [-0.007, 8.397, 16.183], [-0.008, 5.594, 16.406], [-0.008, 11.264, 16.406], [-2.013, 6.95, 17.6], [1.998, 6.95, 17.6], [1.996, 4.065, 17.819], [-2.013, 4.065, 17.819], [-0.009, 8.398, 19.145], [-0.009, 2.727, 19.146], [-0.008, 11.261, 19.145], [-0.008, 5.591, 19.145], [1.996, 7.03, 20.524], [-2.013, 4.195, 20.637], [-2.014, 7.03, 20.524], [1.997, 4.195, 20.636], [-0.009, 5.558, 22.016], [-0.009, 11.228, 22.016], [-0.008, 8.421, 22.014], [-0.008, 2.751, 22.015]]}, "structure_relaxed_in_r2scan": {"lattice_angstrom": [[4.01, 5.671, 0.0], [-4.01, 5.671, 0.0], [-0.01, -2.859, 41.094]], "species": ["Au", "Au", "Au", "Au", "Cu", "Cu", "Au", "Au", "Au", "Au", "Au", "Au", "Ga", "Ga", "Ga", "Ga", "As", "As", "As", "As", "Ga", "Ga", "Ga", "Ga", "As", "As", "Ga", "As", "Ga", "As", "Ga", "As", "Ga", "As", "Ga", "As", "Ga", "As", "Ga", "As", "Ga", "As", "Ga", "As", "Ga", "As", "Ga", "As", "Ga", "As", "Ga", "As", "Ga", "As", "As", "As", "Ga", "Ga", "Ga", "Ga", "As", "As", "As", "As", "Ga", "Ga", "Ga", "Ga", "Au", "Au", "Au", "Au", "Au", "Au", "Cu", "Cu", "Au", "Au", "Au", "Au", "Cu", "Cu", "Au", "Au", "Au", "Au", "Au", "Au", "Cu", "Cu", "Au", "Au"], "cartesian_positions_angstrom": [[-2.001, 4.082, -17.814], [2.009, 4.082, -17.814], [-2.001, 6.951, -17.538], [2.009, 6.951, -17.538], [0.004, 11.256, -16.412], [0.004, 5.586, -16.412], [0.004, 8.416, -16.223], [0.004, 2.746, -16.223], [-2.001, 4.396, -15.05], [2.009, 4.396, -15.05], [2.008, 7.259, -14.414], [-2.002, 7.259, -14.414], [0.004, 11.343, -13.872], [0.004, 5.673, -13.872], [2.008, 8.469, -12.192], [-2.002, 8.469, -12.192], [0.003, 9.903, -11.922], [0.003, 4.233, -11.922], [-2.003, 7.106, -10.073], [2.007, 7.106, -10.073], [0.002, 11.36, -9.963], [0.002, 5.689, -9.963], [2.006, 8.499, -8.043], [-2.004, 8.499, -8.043], [0.001, 9.922, -7.996], [0.001, 4.251, -7.996], [0.0, 0.0, -6.015], [-2.005, 7.088, -6.015], [0.0, 5.671, -6.015], [2.005, 7.088, -6.015], [2.005, 2.835, -4.01], [0.0, 9.924, -4.01], [-2.005, 2.835, -4.01], [0.0, 4.253, -4.01], [-4.01, 5.671, -2.005], [-2.005, 7.088, -2.005], [0.0, 5.671, -2.005], [2.005, 7.088, -2.005], [2.005, 2.835, 0.0], [0.0, 9.924, 0.0], [-2.005, 2.835, 0.0], [0.0, 4.253, 0.0], [0.0, 0.0, 2.005], [-2.005, 7.088, 2.005], [0.0, 5.671, 2.005], [2.005, 7.088, 2.005], [-2.005, 8.506, 4.01], [0.0, 9.924, 4.01], [-2.005, 2.835, 4.01], [0.0, 4.253, 4.01], [0.0, 0.0, 6.015], [-2.005, 7.088, 6.015], [0.0, 5.671, 6.015], [2.005, 7.088, 6.015], [-0.002, 9.92, 7.996], [-0.002, 4.25, 7.996], [2.003, 8.497, 8.044], [-2.006, 8.497, 8.044], [-0.002, 11.357, 9.965], [-0.002, 5.686, 9.965], [2.002, 7.104, 10.074], [-2.007, 7.104, 10.074], [-0.004, 4.231, 11.926], [-0.004, 9.902, 11.926], [-2.008, 8.467, 12.193], [2.001, 8.467, 12.193], [-0.005, 5.667, 13.88], [-0.005, 11.338, 13.88], [-2.01, 7.257, 14.416], [2.0, 7.257, 14.416], [2.0, 4.393, 15.061], [-2.01, 4.393, 15.061], [-0.006, 2.737, 16.23], [-0.006, 8.408, 16.23], [-0.006, 5.578, 16.423], [-0.006, 11.248, 16.423], [-2.011, 6.939, 17.549], [1.999, 6.939, 17.549], [1.999, 4.068, 17.825], [-2.011, 4.068, 17.825], [-0.006, 8.402, 19.125], [-0.006, 2.731, 19.125], [-0.006, 11.269, 19.139], [-0.006, 5.598, 19.139], [1.999, 7.047, 20.48], [-2.011, 4.212, 20.629], [-2.011, 7.047, 20.48], [1.998, 4.212, 20.629], [-0.007, 5.56, 21.985], [-0.007, 11.23, 21.985], [-0.006, 8.428, 21.97], [-0.006, 2.758, 21.97]]}}, {"contact_face": "(110)", "contact_strains_percent": [-0.0, -0.0], "area_angstrom2": 68.2, "formula": "As38Au42Cu12Ga40", "electron_barrier_eV": 0.82, "hole_barrier_eV": 0.41, "interface_energy_J_per_m2": 0.79, "k_mesh": [4, 4, 1], "largest_force_eV_per_angstrom": 0.034, "relaxation_settled": true, "thickest_mixed_layer_angstrom": 0.0, "contact_atoms": 54, "contact_atoms_over_3.6_angstrom_from_the_semiconductors": 36, "structure_from_the_learned_potential": {"lattice_angstrom": [[4.01, 5.671, 0.0], [-8.019, 5.671, 0.0], [-1.396, -1.867, 39.315]], "species": ["Au", "Au", "Au", "Au", "Au", "Au", "Au", "Cu", "Cu", "Cu", "Au", "Au", "Au", "Au", "Au", "Au", "Au", "Au", "Ga", "As", "Ga", "Ga", "As", "As", "As", "As", "As", "Ga", "Ga", "Ga", "Ga", "Ga", "Ga", "As", "As", "As", "Ga", "As", "Ga", "As", "Ga", "As", "Ga", "As", "Ga", "As", "Ga", "As", "Ga", "As", "Ga", "As", "Ga", "As", "Ga", "As", "Ga", "As", "Ga", "As", "Ga", "As", "Ga", "As", "Ga", "As", "Ga", "As", "Ga", "As", "Ga", "As", "Ga", "As", "Ga", "As", "Ga", "As", "As", "As", "As", "Ga", "Ga", "Ga", "Ga", "Ga", "As", "As", "Ga", "As", "As", "As", "Ga", "Ga", "Ga", "Ga", "Au", "Au", "Au", "Au", "Au", "Au", "Au", "Au", "Cu", "Cu", "Cu", "Au", "Au", "Au", "Au", "Au", "Au", "Au", "Cu", "Cu", "Cu", "Au", "Au", "Au", "Au", "Au", "Au", "Au", "Au", "Au", "Cu", "Cu", "Cu", "Au", "Au", "Au"], "cartesian_positions_angstrom": [[1.06, 7.744, -16.937], [-2.86, 10.544, -16.846], [-1.592, 6.771, -16.825], [-0.196, 2.925, -16.783], [-4.211, 5.785, -16.772], [2.502, 3.952, -16.713], [0.368, 5.312, -15.557], [3.128, 6.326, -15.501], [-2.261, 4.371, -15.497], [-3.484, 8.112, -15.377], [-6.134, 7.284, -15.375], [-0.912, 9.133, -15.332], [1.314, 7.68, -14.174], [-3.228, 10.519, -14.125], [-1.522, 6.716, -13.908], [-4.298, 5.968, -13.833], [-0.011, 2.56, -13.677], [2.036, 4.8, -13.415], [-5.712, 7.79, -12.523], [-0.307, 4.95, -12.368], [-1.901, 8.369, -12.065], [-1.956, 3.01, -11.974], [-4.038, 4.312, -11.985], [-4.026, 9.657, -11.917], [-6.046, 7.042, -10.128], [2.068, 7.134, -10.051], [-2.037, 7.094, -9.964], [0.014, 5.768, -10.028], [-4.006, 11.282, -10.019], [-4.036, 5.658, -9.938], [-6.031, 8.479, -8.079], [-1.976, 2.843, -8.019], [-2.01, 8.521, -7.995], [0.022, 4.273, -8.062], [-4.029, 9.904, -8.001], [-4.003, 4.231, -7.976], [-4.01, 5.671, -6.015], [-2.005, 7.088, -6.015], [0.0, 0.0, -6.015], [-6.015, 7.088, -6.015], [0.0, 5.671, -6.015], [-2.005, 1.418, -6.015], [-2.005, 8.506, -4.01], [-4.01, 4.253, -4.01], [2.005, 2.835, -4.01], [-4.01, 9.924, -4.01], [-2.005, 2.835, -4.01], [0.0, 4.253, -4.01], [-4.01, 5.671, -2.005], [-2.005, 7.088, -2.005], [0.0, 0.0, -2.005], [-6.015, 7.088, -2.005], [0.0, 5.671, -2.005], [-2.005, 1.418, -2.005], [-2.005, 8.506, 0.0], [-4.01, 4.253, 0.0], [2.005, 2.835, 0.0], [-4.01, 9.924, 0.0], [-2.005, 2.835, 0.0], [0.0, 4.253, 0.0], [-4.01, 5.671, 2.005], [-2.005, 7.088, 2.005], [0.0, 0.0, 2.005], [-6.015, 7.088, 2.005], [0.0, 5.671, 2.005], [-2.005, 1.418, 2.005], [-2.005, 8.506, 4.01], [-4.01, 4.253, 4.01], [2.005, 2.835, 4.01], [-4.01, 9.924, 4.01], [-2.005, 2.835, 4.01], [0.0, 4.253, 4.01], [-4.01, 5.671, 6.015], [-2.005, 7.088, 6.015], [0.0, 0.0, 6.015], [-6.015, 7.088, 6.015], [0.0, 5.671, 6.015], [-2.005, 1.418, 6.015], [-0.006, 4.25, 7.987], [-4.018, 4.228, 7.994], [-4.0, 9.947, 8.082], [-6.0, 8.533, 7.992], [-2.002, 2.839, 7.996], [-2.026, 8.501, 8.076], [-0.027, 5.693, 9.95], [-4.003, 5.617, 10.001], [-5.983, 7.077, 9.956], [2.002, 7.065, 9.956], [-4.014, 11.338, 10.132], [-2.043, 7.073, 10.139], [-4.061, 4.054, 11.912], [0.005, 4.309, 11.953], [-6.047, 8.509, 11.907], [-1.958, 2.752, 11.983], [-3.908, 10.898, 12.614], [-2.158, 7.481, 12.632], [-4.335, 8.592, 13.74], [-1.766, 9.782, 13.821], [-0.268, 5.956, 13.834], [-2.954, 5.249, 13.839], [2.377, 6.824, 13.892], [-6.996, 7.39, 13.985], [0.408, 8.287, 15.27], [1.683, 4.364, 15.285], [-2.232, 7.345, 15.346], [-0.948, 3.463, 15.398], [-3.69, 10.92, 15.397], [-4.931, 6.327, 15.47], [-0.266, 5.859, 16.702], [-2.899, 4.892, 16.717], [-1.604, 9.608, 16.749], [-4.29, 8.69, 16.752], [2.389, 6.751, 16.756], [1.034, 2.069, 16.803], [0.39, 8.219, 18.17], [-4.961, 6.31, 18.242], [1.731, 4.42, 18.183], [-0.958, 3.475, 18.21], [-2.281, 7.26, 18.182], [-3.612, 11.031, 18.226], [-0.26, 5.851, 19.559], [2.406, 6.778, 19.634], [-1.62, 9.612, 19.643], [-2.964, 4.92, 19.61], [1.048, 2.06, 19.664], [-4.29, 8.661, 19.631], [-2.298, 7.27, 21.038], [-3.615, 11.043, 21.102], [-0.95, 3.48, 21.021], [0.419, 8.213, 21.022], [-4.989, 6.302, 21.076], [1.721, 4.417, 21.042]]}, "structure_relaxed_in_r2scan": {"lattice_angstrom": [[4.01, 5.671, 0.0], [-8.019, 5.671, 0.0], [-1.417, -1.864, 39.244]], "species": ["Au", "Au", "Au", "Au", "Au", "Au", "Au", "Cu", "Cu", "Cu", "Au", "Au", "Au", "Au", "Au", "Au", "Au", "Au", "Ga", "As", "Ga", "Ga", "As", "As", "As", "As", "As", "Ga", "Ga", "Ga", "Ga", "Ga", "Ga", "As", "As", "As", "Ga", "As", "Ga", "As", "Ga", "As", "Ga", "As", "Ga", "As", "Ga", "As", "Ga", "As", "Ga", "As", "Ga", "As", "Ga", "As", "Ga", "As", "Ga", "As", "Ga", "As", "Ga", "As", "Ga", "As", "Ga", "As", "Ga", "As", "Ga", "As", "Ga", "As", "Ga", "As", "Ga", "As", "As", "As", "As", "Ga", "Ga", "Ga", "Ga", "Ga", "As", "As", "Ga", "As", "As", "As", "Ga", "Ga", "Ga", "Ga", "Au", "Au", "Au", "Au", "Au", "Au", "Au", "Au", "Cu", "Cu", "Cu", "Au", "Au", "Au", "Au", "Au", "Au", "Au", "Cu", "Cu", "Cu", "Au", "Au", "Au", "Au", "Au", "Au", "Au", "Au", "Au", "Cu", "Cu", "Cu", "Au", "Au", "Au"], "cartesian_positions_angstrom": [[1.055, 7.745, -16.921], [-2.854, 10.535, -16.827], [-1.589, 6.774, -16.805], [-0.185, 2.908, -16.757], [-4.209, 5.774, -16.759], [2.509, 3.958, -16.692], [0.366, 5.3, -15.558], [3.135, 6.31, -15.486], [-2.266, 4.37, -15.46], [-3.469, 8.089, -15.324], [-6.107, 7.289, -15.362], [-0.92, 9.119, -15.298], [1.285, 7.663, -14.173], [-3.207, 10.531, -14.1], [-1.518, 6.692, -13.892], [-4.31, 5.934, -13.824], [-0.019, 2.525, -13.669], [2.026, 4.894, -13.372], [-5.713, 7.794, -12.56], [-0.322, 4.951, -12.361], [-1.905, 8.366, -12.048], [-1.966, 2.993, -11.992], [-4.043, 4.309, -11.955], [-4.048, 9.65, -11.915], [-6.053, 7.066, -10.127], [2.059, 7.138, -10.039], [-2.037, 7.083, -9.94], [0.018, 5.76, -10.026], [-4.013, 11.294, -10.028], [-4.05, 5.673, -9.936], [-6.032, 8.478, -8.074], [-1.978, 2.845, -8.013], [-2.019, 8.526, -7.989], [0.02, 4.274, -8.056], [-4.033, 9.914, -8.008], [-4.006, 4.234, -7.979], [-4.01, 5.671, -6.015], [-2.005, 7.088, -6.015], [0.0, 0.0, -6.015], [-6.015, 7.088, -6.015], [0.0, 5.671, -6.015], [-2.005, 1.418, -6.015], [-2.005, 8.506, -4.01], [-4.01, 4.253, -4.01], [2.005, 2.835, -4.01], [-4.01, 9.924, -4.01], [-2.005, 2.835, -4.01], [0.0, 4.253, -4.01], [-4.01, 5.671, -2.005], [-2.005, 7.088, -2.005], [0.0, 0.0, -2.005], [-6.015, 7.088, -2.005], [0.0, 5.671, -2.005], [-2.005, 1.418, -2.005], [-2.005, 8.506, 0.0], [-4.01, 4.253, 0.0], [2.005, 2.835, 0.0], [-4.01, 9.924, 0.0], [-2.005, 2.835, 0.0], [0.0, 4.253, 0.0], [-4.01, 5.671, 2.005], [-2.005, 7.088, 2.005], [0.0, 0.0, 2.005], [-6.015, 7.088, 2.005], [0.0, 5.671, 2.005], [-2.005, 1.418, 2.005], [-2.005, 8.506, 4.01], [-4.01, 4.253, 4.01], [2.005, 2.835, 4.01], [-4.01, 9.924, 4.01], [-2.005, 2.835, 4.01], [0.0, 4.253, 4.01], [-4.01, 5.671, 6.015], [-2.005, 7.088, 6.015], [0.0, 0.0, 6.015], [-6.015, 7.088, 6.015], [0.0, 5.671, 6.015], [-2.005, 1.418, 6.015], [-0.003, 4.252, 7.99], [-4.019, 4.237, 8.002], [-3.999, 9.949, 8.064], [-6.0, 8.531, 7.995], [-2.005, 2.845, 7.992], [-2.026, 8.503, 8.065], [-0.044, 5.71, 9.948], [-4.003, 5.622, 10.017], [-5.985, 7.086, 9.973], [2.007, 7.057, 9.936], [-4.012, 11.324, 10.133], [-2.054, 7.096, 10.124], [-4.055, 4.048, 11.916], [-0.004, 4.324, 11.942], [-6.059, 8.511, 11.938], [-1.953, 2.751, 11.976], [-3.894, 10.872, 12.609], [-2.169, 7.485, 12.637], [-4.346, 8.596, 13.778], [-1.776, 9.787, 13.831], [-0.264, 5.975, 13.821], [-2.952, 5.246, 13.848], [2.404, 6.796, 13.882], [-6.971, 7.358, 14.002], [0.426, 8.277, 15.268], [1.66, 4.352, 15.294], [-2.217, 7.342, 15.338], [-0.952, 3.464, 15.374], [-3.681, 10.91, 15.424], [-4.923, 6.302, 15.516], [-0.278, 5.863, 16.693], [-2.894, 4.862, 16.721], [-1.6, 9.589, 16.766], [-4.296, 8.688, 16.757], [2.397, 6.733, 16.748], [1.026, 2.067, 16.808], [0.394, 8.211, 18.153], [-4.969, 6.31, 18.244], [1.72, 4.416, 18.155], [-0.96, 3.472, 18.207], [-2.292, 7.256, 18.169], [-3.629, 11.027, 18.225], [-0.263, 5.855, 19.532], [2.381, 6.794, 19.612], [-1.633, 9.613, 19.624], [-2.97, 4.925, 19.593], [1.034, 2.045, 19.646], [-4.317, 8.667, 19.606], [-2.317, 7.268, 20.996], [-3.617, 11.052, 21.073], [-0.964, 3.477, 20.985], [0.398, 8.218, 20.998], [-4.998, 6.302, 21.032], [1.706, 4.422, 21.004]]}}, {"contact_face": "(100)", "contact_strains_percent": [6.1, -0.0], "area_angstrom2": 68.2, "formula": "As38Au45Cu12Ga40", "electron_barrier_eV": 0.75, "hole_barrier_eV": 0.47, "interface_energy_J_per_m2": 0.76, "rough_electron_barriers_at_the_semiconductors_upper_and_lower_faces_from_the_field_in_its_middle_eV": [0.68, 0.83], "k_mesh": [6, 2, 1], "largest_force_eV_per_angstrom": 0.046, "relaxation_settled": true, "thickest_mixed_layer_angstrom": 0.0, "contact_atoms": 57, "contact_atoms_over_3.6_angstrom_from_the_semiconductors": 39, "structure_from_the_learned_potential": {"lattice_angstrom": [[0.0, 5.671, 0.0], [-12.029, 0.0, 0.0], [1.002, 0.516, 40.453]], "species": ["Cu", "Cu", "Au", "Au", "Cu", "Au", "Au", "Cu", "Au", "Au", "Au", "Au", "Au", "Au", "Au", "Au", "Ga", "Ga", "Ga", "Ga", "As", "As", "As", "As", "As", "As", "Ga", "Ga", "Ga", "Ga", "Ga", "Ga", "As", "As", "As", "Ga", "As", "Ga", "As", "Ga", "As", "Ga", "As", "Ga", "As", "Ga", "As", "Ga", "As", "Ga", "As", "Ga", "As", "Ga", "As", "Ga", "As", "Ga", "As", "Ga", "As", "Ga", "As", "Ga", "As", "Ga", "As", "Ga", "As", "Ga", "As", "Ga", "As", "Ga", "As", "Ga", "As", "As", "As", "As", "Ga", "Ga", "Ga", "Ga", "Ga", "As", "As", "As", "Ga", "Ga", "Ga", "As", "As", "Ga", "Au", "Au", "Au", "Au", "Au", "Au", "Au", "Au", "Au", "Au", "Cu", "Cu", "Cu", "Au", "Au", "Cu", "Au", "Au", "Au", "Au", "Au", "Au", "Au", "Au", "Au", "Cu", "Au", "Cu", "Au", "Cu", "Au", "Cu", "Au", "Au", "Au", "Au", "Au", "Au", "Au", "Au", "Au"], "cartesian_positions_angstrom": [[-8.826, 3.365, -16.562], [-3.221, 3.366, -16.545], [-8.845, 0.655, -16.528], [-3.198, 0.664, -16.516], [0.014, 0.452, -16.422], [-6.025, 3.574, -16.487], [0.011, 3.173, -16.381], [-6.021, 0.643, -16.445], [-1.735, 4.678, -14.852], [-10.285, 4.667, -14.835], [-7.391, 2.106, -14.437], [-4.652, 2.097, -14.413], [-4.566, 5.001, -14.438], [-7.467, 5.011, -14.434], [-10.192, 1.886, -14.381], [-1.839, 1.903, -14.387], [-0.007, 0.445, -13.52], [-6.006, 2.755, -12.093], [-10.014, 2.87, -12.066], [-2.008, 2.872, -12.064], [-7.981, 4.243, -12.081], [-4.037, 4.25, -12.079], [0.004, 4.316, -11.868], [-6.012, 1.382, -10.066], [-10.014, 1.429, -10.049], [-2.009, 1.43, -10.048], [-8.011, 5.66, -10.052], [-4.012, 5.662, -10.049], [0.003, 5.719, -9.895], [-6.013, 2.823, -8.054], [-10.002, 2.835, -8.03], [-2.023, 2.836, -8.029], [-4.013, 4.256, -8.028], [-8.012, 4.257, -8.029], [-12.027, 4.232, -7.972], [0.0, 0.0, -6.015], [-2.005, 1.418, -6.015], [-8.019, 0.0, -6.015], [-10.024, 1.418, -6.015], [-4.01, 0.0, -6.015], [-6.015, 1.418, -6.015], [-10.024, 2.835, -4.01], [0.0, 4.253, -4.01], [-6.015, 2.835, -4.01], [-8.019, 4.253, -4.01], [-2.005, 2.835, -4.01], [-4.01, 4.253, -4.01], [-8.019, 0.0, -2.005], [-10.024, 1.418, -2.005], [-4.01, 0.0, -2.005], [-6.015, 1.418, -2.005], [0.0, 0.0, -2.005], [-2.005, 1.418, -2.005], [-6.015, 2.835, 0.0], [-8.019, 4.253, 0.0], [-2.005, 2.835, 0.0], [-4.01, 4.253, 0.0], [-10.024, 2.835, 0.0], [-12.029, 4.253, 0.0], [-4.01, 0.0, 2.005], [-6.015, 1.418, 2.005], [0.0, 0.0, 2.005], [-2.005, 1.418, 2.005], [-8.019, 0.0, 2.005], [-10.024, 1.418, 2.005], [-2.005, 2.835, 4.01], [-4.01, 4.253, 4.01], [-10.024, 2.835, 4.01], [-12.029, 4.253, 4.01], [-6.015, 2.835, 4.01], [-8.019, 4.253, 4.01], [0.0, 0.0, 6.015], [-2.005, 1.418, 6.015], [-8.019, 0.0, 6.015], [-10.024, 1.418, 6.015], [-4.01, 0.0, 6.015], [-6.015, 1.418, 6.015], [-4.034, 4.24, 8.004], [-12.011, 4.239, 8.002], [-8.021, 4.278, 8.068], [-2.009, 2.862, 8.007], [-6.053, 2.822, 8.03], [-9.989, 2.826, 8.024], [-3.998, 5.71, 9.956], [-0.022, 5.72, 9.944], [-2.012, 1.436, 10.003], [-6.053, 1.378, 10.043], [-9.991, 1.378, 10.032], [-8.022, 5.533, 10.221], [-5.907, 2.91, 11.925], [-10.14, 2.917, 11.906], [-3.963, 4.37, 12.006], [-0.057, 4.37, 11.985], [-2.012, 2.855, 11.981], [-8.02, 4.25, 12.357], [-3.543, 5.459, 14.24], [-0.468, 5.454, 14.215], [-3.446, 2.548, 14.282], [-0.551, 2.543, 14.252], [-9.524, 2.492, 14.278], [-6.531, 2.499, 14.304], [-9.553, 5.384, 14.422], [-6.507, 5.392, 14.449], [-1.971, 1.022, 16.192], [-1.979, 3.95, 16.212], [-4.956, 1.13, 16.214], [-11.083, 1.12, 16.207], [-4.953, 3.912, 16.246], [-11.09, 3.905, 16.238], [-8.054, 3.962, 16.256], [-8.064, 1.179, 16.285], [-6.526, 2.533, 18.152], [-3.446, 2.516, 18.146], [-3.475, 5.365, 18.154], [-0.485, 5.345, 18.198], [-0.515, 2.507, 18.18], [-9.579, 2.52, 18.197], [-9.567, 5.344, 18.18], [-6.528, 5.367, 18.136], [-5.008, 1.115, 20.015], [-5.001, 3.952, 20.019], [-1.969, 3.931, 20.13], [-1.967, 1.1, 20.122], [-11.04, 1.068, 20.164], [-11.046, 3.913, 20.164], [-8.063, 3.933, 20.093], [-8.062, 1.102, 20.087], [-6.466, 2.538, 21.948], [-3.577, 2.537, 21.968], [-3.525, 5.366, 21.957], [-0.512, 5.303, 22.135], [-0.506, 2.464, 22.102], [-9.52, 2.467, 22.076], [-9.513, 5.306, 22.107], [-6.514, 5.365, 21.937]]}, "structure_relaxed_in_r2scan": {"lattice_angstrom": [[0.0, 5.671, 0.0], [-12.029, 0.0, 0.0], [0.964, 0.508, 40.337]], "species": ["Cu", "Cu", "Au", "Au", "Cu", "Au", "Au", "Cu", "Au", "Au", "Au", "Au", "Au", "Au", "Au", "Au", "Ga", "Ga", "Ga", "Ga", "As", "As", "As", "As", "As", "As", "Ga", "Ga", "Ga", "Ga", "Ga", "Ga", "As", "As", "As", "Ga", "As", "Ga", "As", "Ga", "As", "Ga", "As", "Ga", "As", "Ga", "As", "Ga", "As", "Ga", "As", "Ga", "As", "Ga", "As", "Ga", "As", "Ga", "As", "Ga", "As", "Ga", "As", "Ga", "As", "Ga", "As", "Ga", "As", "Ga", "As", "Ga", "As", "Ga", "As", "Ga", "As", "As", "As", "As", "Ga", "Ga", "Ga", "Ga", "Ga", "As", "As", "As", "Ga", "Ga", "Ga", "As", "As", "Ga", "Au", "Au", "Au", "Au", "Au", "Au", "Au", "Au", "Au", "Au", "Cu", "Cu", "Cu", "Au", "Au", "Cu", "Au", "Au", "Au", "Au", "Au", "Au", "Au", "Au", "Au", "Cu", "Au", "Cu", "Au", "Cu", "Au", "Cu", "Au", "Au", "Au", "Au", "Au", "Au", "Au", "Au", "Au"], "cartesian_positions_angstrom": [[-8.789, 3.359, -16.509], [-3.221, 3.36, -16.488], [-8.8, 0.644, -16.502], [-3.217, 0.619, -16.476], [0.026, 0.458, -16.39], [-6.011, 3.551, -16.434], [0.026, 3.199, -16.343], [-6.018, 0.621, -16.406], [-1.722, 4.689, -14.779], [-10.283, 4.684, -14.787], [-7.384, 2.055, -14.403], [-4.651, 2.058, -14.387], [-4.566, 4.966, -14.398], [-7.488, 4.965, -14.402], [-10.186, 1.889, -14.424], [-1.842, 1.902, -14.428], [0.006, 0.499, -13.472], [-6.008, 2.706, -12.149], [-10.05, 2.869, -12.092], [-2.009, 2.899, -12.103], [-7.986, 4.198, -12.057], [-4.067, 4.23, -12.04], [-0.005, 4.343, -11.84], [-6.019, 1.382, -10.071], [-10.018, 1.439, -10.048], [-2.015, 1.45, -10.058], [-8.021, 5.662, -10.058], [-4.011, 5.671, -10.046], [-0.006, 5.739, -9.868], [-6.017, 2.824, -8.056], [-10.001, 2.839, -8.027], [-2.029, 2.841, -8.029], [-4.018, 4.258, -8.028], [-8.014, 4.258, -8.032], [-12.03, 4.227, -7.967], [0.0, 0.0, -6.015], [-2.005, 1.418, -6.015], [-8.019, 0.0, -6.015], [-10.024, 1.418, -6.015], [-4.01, 0.0, -6.015], [-6.015, 1.418, -6.015], [-10.024, 2.835, -4.01], [0.0, 4.253, -4.01], [-6.015, 2.835, -4.01], [-8.019, 4.253, -4.01], [-2.005, 2.835, -4.01], [-4.01, 4.253, -4.01], [-8.019, 0.0, -2.005], [-10.024, 1.418, -2.005], [-4.01, 0.0, -2.005], [-6.015, 1.418, -2.005], [0.0, 0.0, -2.005], [-2.005, 1.418, -2.005], [-6.015, 2.835, 0.0], [-8.019, 4.253, 0.0], [-2.005, 2.835, 0.0], [-4.01, 4.253, 0.0], [-10.024, 2.835, 0.0], [-12.029, 4.253, 0.0], [-4.01, 0.0, 2.005], [-6.015, 1.418, 2.005], [0.0, 0.0, 2.005], [-2.005, 1.418, 2.005], [-8.019, 0.0, 2.005], [-10.024, 1.418, 2.005], [-2.005, 2.835, 4.01], [-4.01, 4.253, 4.01], [-10.024, 2.835, 4.01], [-12.029, 4.253, 4.01], [-6.015, 2.835, 4.01], [-8.019, 4.253, 4.01], [0.0, 0.0, 6.015], [-2.005, 1.418, 6.015], [-8.019, 0.0, 6.015], [-10.024, 1.418, 6.015], [-4.01, 0.0, 6.015], [-6.015, 1.418, 6.015], [-4.03, 4.244, 8.012], [-12.006, 4.241, 8.002], [-8.014, 4.285, 8.072], [-2.007, 2.871, 8.004], [-6.05, 2.82, 8.041], [-9.98, 2.828, 8.032], [-3.986, 5.724, 9.963], [-0.016, 5.739, 9.931], [-2.003, 1.456, 10.007], [-6.045, 1.388, 10.066], [-9.984, 1.391, 10.045], [-8.015, 5.527, 10.247], [-5.886, 2.899, 11.992], [-10.156, 2.908, 11.954], [-3.934, 4.366, 12.014], [-0.056, 4.387, 11.962], [-1.987, 2.855, 12.006], [-8.014, 4.231, 12.381], [-3.555, 5.474, 14.234], [-0.464, 5.446, 14.197], [-3.44, 2.545, 14.271], [-0.523, 2.519, 14.219], [-9.547, 2.489, 14.325], [-6.532, 2.504, 14.364], [-9.547, 5.385, 14.423], [-6.538, 5.399, 14.477], [-1.959, 1.043, 16.165], [-1.962, 3.942, 16.18], [-4.947, 1.131, 16.222], [-11.103, 1.111, 16.215], [-4.938, 3.923, 16.22], [-11.116, 3.919, 16.213], [-8.079, 3.963, 16.277], [-8.087, 1.167, 16.293], [-6.526, 2.526, 18.128], [-3.444, 2.519, 18.117], [-3.47, 5.363, 18.121], [-0.499, 5.342, 18.165], [-0.513, 2.508, 18.164], [-9.594, 2.525, 18.187], [-9.588, 5.338, 18.168], [-6.537, 5.354, 18.115], [-5.021, 1.104, 19.979], [-5.002, 3.946, 19.969], [-1.963, 3.925, 20.089], [-1.968, 1.091, 20.076], [-11.059, 1.068, 20.152], [-11.072, 3.911, 20.141], [-8.072, 3.928, 20.057], [-8.071, 1.087, 20.046], [-6.476, 2.534, 21.87], [-3.589, 2.518, 21.907], [-3.538, 5.341, 21.891], [-0.527, 5.301, 22.085], [-0.541, 2.461, 22.06], [-9.538, 2.464, 22.012], [-9.528, 5.304, 22.069], [-6.514, 5.354, 21.885]]}}], "notes_on_the_results": {"notes": ["the search could add or remove atoms at the chemical potentials given, as if from a reservoir, and the interface energy includes what that gained; had the two crystals been their only source, with pure elements left over, the same cells would give 0.89 J/m², or less if those elements reacted in turn", "the calculated gap is 0.2 to 0.4 eV narrower than the measured one"]}, "run_times": ["structure search with the learned potential PET-MAD, 3 runs (92 to 135 atoms): 568 to 740 s each on 16 vCPUs (AMD EPYC).", "r²SCAN relaxation in our DFT code, 3 runs (92 to 135 atoms): 103 to 343 s each on 16 vCPUs (AMD EPYC, Intel Xeon).", "r²SCAN single point in our DFT code (92 atoms): 265 s on 16 vCPUs (AMD EPYC).", "r²SCAN single point in our DFT code, 2 runs (132 to 135 atoms): 245 to 427 s each on 16 vCPUs (AMD EPYC)."]}